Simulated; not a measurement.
{"formula": "La3PdN", "space_group": "Pnma", "property": "optical response and colour of a metal", "method": {"name": "r²SCAN", "program": "dft", "known_error": "In our tests on 21 metals, its reflectance near 633 nm missed the measured one by 4 percentage points in the median, but by 19 to 28 in copper, TiN and AuAl₂, and in an earlier test by 38 in VN."}, "notes": ["The spectrum is that of independent particles, without local fields or spin–orbit coupling. The free electrons' damping isn't calculated, but taken as 0.1 eV. The transitions between bands are smeared by 0.1 eV, and their lifetimes, which would smooth peaks and dips, are left out.", "A reflectance is a flat surface's at normal incidence, and the colour is that of its mirror reflection in daylight. They and ε are means over polarisations. The film is free-standing and has that mean ε, and the sunlight is AM1.5G. The sphere is far smaller than the wavelength, and a value for a range is a mean over photon energy. The dip is the lowest clear local minimum from 390 to 750 nm, and its place is only rough.", "r²SCAN misplaces the f levels of La, so the transitions from or to them are unreliable.", "The lowest plasmon is taken as the first energy at which ε₁ rises through zero with an ε₂ under 2, or under 5 if that zero is sharp. The strongest peak of energy loss can lie far higher. Over 8 eV ε₁ often grazes zero, so the plasmon can be many eV wide, and another zero could have counted. Its energy hasn't been tested against measurement."], "values": {"unscreened_plasma_energy_of_free_electrons_eV": 2.39, "least_unscreened_plasma_energy_over_polarisations_eV": 2.13, "polarisation_of_plasmon_and_onset": "along a", "lowest_plasmon_eV": 11.34, "interband_onset_eV": null, "reflectance_percent": {"450 nm": 32, "550 nm": 44, "633 nm": 50, "650 nm": 50}, "permittivity_at_633_nm": {"ε1": -2.6, "ε2": 11}, "dip_in_reflectance": {"wavelength_nm": 410, "reflectance_percent": 29}, "interband_ε2": {"0.5 eV": 59, "0.75 eV": 36, "1 eV": 31, "1.25 eV": 22, "1.5 eV": 15, "2 eV": 11, "3 eV": 6.5, "5 eV": 6.9}, "plasmonic_quality_−ε1/ε2_at_633_nm": 0.23, "colour_CIELAB": {"L*": 73, "a*": -1, "b*": 13, "C*": 14}, "sunlight_absorbed_by_an_opaque_piece_percent": 47, "daylight_through_a_10_nm_film_percent": 41, "width_of_hyperbolic_range_eV": 0.0, "absorption_of_a_small_sphere_in_water_um2_per_um3": {"400 to 700 nm": 25, "700 to 1350 nm": 7.7}, "mean_interband_ε2_from_800_to_2500_nm": 31}, "structure": {"cell": {"a": 7.189, "b": 10.041, "c": 6.906}, "sites": [["La", "4c", 0.0348, 0.25, 0.0988], ["La", "8d", 0.1964, 0.0512, 0.6935], ["Pd", "4c", 0.4336, 0.25, 0.9713], ["N", "4a", 0, 0, 0]], "relaxed_in": "r²SCAN", "starting_structure": "a guess, made by putting other elements into another crystal's structure, and relaxing or resizing it with learned potentials"}, "ground_state": {"method": "r²SCAN", "program": "dft", "energy_above_hull_meV_per_atom": 0, "magnetic_order": "none"}, "notes_on_the_results": {"notes": ["The free electrons' plasma energy is 2.39 eV (2.5 along a, 2.5 along b and 2.1 along c). The plasmon is given for light polarised along a, where the crystal conducts best. That polarisation's ε₁ first rises through zero at 2.75 eV, but with an ε₂ of 7.0 that is too damped to count as a plasmon. The lowest zero that is sharp, or has little loss, is the plasmon at 11.34 eV.", "Up to 8 eV, the mean ε₂ of the transitions between bands has a local peak of 9.5 at 4.1 eV. For light polarised along a, the ε₂ of the transitions between bands is already over 1 at 0.3 eV, the lowest energy that is looked at, so no onset is given. A clear window, in which it stays under 1 just above the plasmon, is looked for only where the plasmon lies under 5 eV.", "At 633 nm, by axis, ε is −4.6 + 12i along a, −1.1 + 9.9i along b and −2.0 + 12i along c. Depending on the polarisation, it reflects 55% along a, 45% along b and 49% along c, a contrast of 10 points.", "Between 0.5 and 5 eV, a small sphere of it in water absorbs with its most prominent peak at 2.61 eV, where its cross-section for each volume is 32 μm² per μm³ and ε is −1.1 + 7.8i for the polarisation that absorbs most. By 5 eV that cross-section has risen further, to 67. The sphere's plasmon needs ε₁ near −3.5 and a small ε₂.", "From 4.32 eV to 4.55 eV, ε₁ is negative for one polarisation and positive for another, and that is the widest of several such stretches. But to count as hyperbolic it has to be larger in size than ε₂ in both, and no such range is 0.05 eV wide. Within that stretch it comes nearest at 4.46 eV, where ε is 0.33 + 8.1i along a, −0.35 + 8.7i along b and −0.30 + 8.9i along c."]}, "run_times": {"this_property": ["r²SCAN single point with independent-particle optics (20 atoms, 144 k-points, 72-point k-mesh for the optics, 418 bands, k·p interpolation between the k-points): 2.2 min on 16 vCPUs (AMD EPYC)."]}}